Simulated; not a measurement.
{"material": "HfSeS on HfSSe", "family": "stacked monolayers of transition-metal dichalcogenides", "design": {"first": "HfSSe", "second": "HfSeS"}, "what": "The band offsets of one monolayer on another. The barrier for an electron is the second sheet's conduction edge less the first's, and for a hole the first's valence edge less the second's. Where a sheet's two faces are of different elements, the one named last faces the other sheet. A polar sheet's free structure may be given either way up. No sheet's stability was tested. Structures are Cartesian, in Å.", "method": "Each free sheet is relaxed in r²SCAN+rVV10 within its structure type, after a rough relaxation in PBEsol. Its band edges against the vacuum are HSE06's, with r²SCAN's shift by spin–orbit coupling. A slightly strained common cell, relaxed in r²SCAN+rVV10, adds the dipole that joining makes. It stands for a twisted or incommensurate stack, on which the spacing and binding depend. The sheets' mixing of states and screening of each other are left out, as are excitons, and an alloy is one ordered cell. All is in VASP, without spin polarisation.", "check_against_measurements": {"summary": "Five measured barriers for electrons, all between dichalcogenides of Mo, W or Pt, were missed by 0.07 eV on average, and the difference between two that share a sheet by 0.13 eV, against 0.29 for predicting no change. Three are differences of excitons' energies that neglect their binding, so are probably too small (Baranowski 2017, Catanzaro 2023, Zhao 2024), one is converted from a valence offset (Li 2021, with Goryca 2019's gaps), and the only one from tunnelling spectra was missed by 0.26 eV (Zhang 2025). No polar sheet, no sheet of Zr, Hf or Pd, and no gap or binding energy was checked.", "properties": {"barrier for electrons": {"bar": "missed, with only five measured junctions and four independent changes, where it asks for six of each (their error in a change was 0.13 eV, against 0.29 for predicting none)", "least_change_taken_as_resolved": "0.3 eV"}}, "failed": {"barrier for holes": "an error in a change of 1.12 eV, against a bar of 0.35 and 1.07 for predicting no change, mostly through three doubtful measurements among nine"}}, "caution": "Some of these results are doubtful; see the notes after them.", "first": {"name": "HfSSe", "formula": "HfSeS", "structure_type": "octahedra, like CdI₂", "edges_against_the_facing_vacuum_eV": {"r2SCAN": {"valence": -6.143, "conduction": -4.984}, "HSE06": {"valence": -6.394, "conduction": -4.838}, "HSE06_with_spin_orbit_shift": {"valence": -6.246, "conduction": -4.835}}, "edges_in_this_cell's_zone": ["Γ", "M"], "gap_eV": 1.411, "least_direct_gap_eV": 2.289, "vacuum_rise_from_far_to_facing_side_eV": 0.069, "before_relaxing": {"symbols": ["S", "Hf", "Se"], "cell": [[3.6465, 0.0, 0.0], [-1.82325, 3.157962, 0.0], [0.0, 0.0, 17.129279]], "positions": [[-0.0, 2.105308, 7.0], [0.0, 0.0, 8.438812], [1.82325, 1.052654, 10.129279]]}, "relaxed": {"symbols": ["S", "Hf", "Se"], "cell": [[3.689182, 0.0, 0.0], [-1.844591, 3.194925, 0.0], [0.0, 0.0, 16.992775]], "positions": [[-0.0, 2.12995, 7.0], [-0.0, 0.0, 8.385896], [1.844591, 1.064975, 9.992775]]}}, "second": {"name": "HfSeS", "formula": "HfSeS", "structure_type": "octahedra, like CdI₂", "edges_against_the_facing_vacuum_eV": {"r2SCAN": {"valence": -6.076, "conduction": -4.917}, "HSE06": {"valence": -6.325, "conduction": -4.769}, "HSE06_with_spin_orbit_shift": {"valence": -6.178, "conduction": -4.767}}, "edges_in_this_cell's_zone": ["Γ", "M"], "gap_eV": 1.411, "least_direct_gap_eV": 2.289, "vacuum_rise_from_far_to_facing_side_eV": -0.069, "before_relaxing": {"symbols": ["S", "Hf", "Se"], "cell": [[3.6465, 0.0, 0.0], [-1.82325, 3.157962, 0.0], [0.0, 0.0, 17.129279]], "positions": [[-0.0, 2.105308, 7.0], [0.0, 0.0, 8.438812], [1.82325, 1.052654, 10.129279]]}, "relaxed": {"symbols": ["S", "Hf", "Se"], "cell": [[3.689182, 0.0, 0.0], [-1.844591, 3.194925, 0.0], [0.0, 0.0, 16.992775]], "positions": [[-0.0, 2.12995, 7.0], [-0.0, 0.0, 8.385896], [1.844591, 1.064975, 9.992775]]}}, "alignment": "type II, with electrons in HfSSe and holes in HfSeS, 1.35 eV apart", "barriers_from_first_into_second_eV": {"electron": 0.064, "hole": -0.064}, "stack": {"principal_strains": [[0.0, -0.0], [0.0, -0.0]], "spacing_A": 3.398, "rigid_binding_meV_per_A2": 13.72, "rise_of_second_sheet_by_the_dipole_eV": -0.005, "before_relaxing": {"symbols": ["S", "Hf", "Se", "S", "Hf", "Se", "S", "Hf", "Se", "S", "Hf", "Se", "S", "Hf", "Se", "S", "Hf", "Se", "S", "Hf", "Se", "S", "Hf", "Se", "S", "Hf", "Se", "S", "Hf", "Se", "S", "Hf", "Se", "S", "Hf", "Se", "S", "Hf", "Se", "S", "Hf", "Se"], "cell": [[9.760658, 0.0, 0.0], [4.88033, 8.452977, 0.0], [0.0, 0.0, 23.32455]], "positions": [[9.760658, 5.635318, 7.0], [8.366279, 7.245409, 8.385896], [7.669089, 5.232795, 9.992775], [3.48595, 4.42775, 7.0], [11.852228, 6.037841, 8.385896], [11.155038, 4.025227, 9.992775], [6.971899, 3.220182, 7.0], [5.577519, 4.830273, 8.385896], [4.880329, 2.817659, 9.992775], [10.457848, 2.012614, 7.0], [9.063468, 3.622705, 8.385896], [8.366278, 1.610091, 9.992775], [4.183139, 0.805045, 7.0], [2.78876, 2.415136, 8.385896], [2.09157, 0.402523, 9.992775], [12.549418, 8.050455, 7.0], [6.274709, 1.207568, 8.385896], [10.457848, 7.647932, 9.992775], [6.274709, 6.842886, 7.0], [0.0, 0.0, 8.385896], [4.18314, 6.440364, 9.992775], [12.162228, 5.402795, 13.331775], [11.465038, 7.415409, 14.717671], [10.070658, 5.805318, 16.32455], [8.676278, 4.195227, 13.331775], [7.979089, 6.207841, 14.717671], [6.584709, 4.59775, 16.32455], [1.70438, 1.780091, 13.331775], [10.767848, 3.792705, 14.717671], [9.373468, 2.182614, 16.32455], [5.190329, 2.987659, 13.331775], [4.493139, 5.000273, 14.717671], [3.09876, 3.390182, 16.32455], [7.979088, 0.572523, 13.331775], [7.281899, 2.585136, 14.717671], [5.887519, 0.975045, 16.32455], [9.373469, 7.817932, 13.331775], [3.795949, 1.377568, 14.717671], [7.281899, 8.220455, 16.32455], [5.887519, 6.610364, 13.331775], [0.31, 0.17, 14.717671], [13.556608, 7.012886, 16.32455]]}, "relaxed": {"symbols": ["S", "Hf", "Se", "S", "Hf", "Se", "S", "Hf", "Se", "S", "Hf", "Se", "S", "Hf", "Se", "S", "Hf", "Se", "S", "Hf", "Se", "S", "Hf", "Se", "S", "Hf", "Se", "S", "Hf", "Se", "S", "Hf", "Se", "S", "Hf", "Se", "S", "Hf", "Se", "S", "Hf", "Se"], "cell": [[9.760658, 0.0, 0.0], [4.88033, 8.452977, 0.0], [0.0, 0.0, 23.384627]], "positions": [[9.760555, 5.635086, 7.003382], [8.36618, 7.245745, 8.386727], [7.667387, 5.234075, 9.995351], [3.485524, 4.42835, 7.000237], [11.852715, 6.037553, 8.386135], [11.154137, 4.024231, 9.996747], [6.972093, 3.220412, 7.000222], [5.577556, 4.830617, 8.387035], [4.878521, 2.816773, 9.985545], [10.458406, 2.012292, 7.000151], [9.063284, 3.6229, 8.386055], [8.36774, 1.613353, 9.992398], [4.182751, 0.804439, 7.000176], [2.788173, 2.414863, 8.386638], [2.09242, 0.399858, 9.996102], [12.550009, 8.050807, 7.000109], [6.274888, 1.207448, 8.386925], [10.461123, 7.64744, 9.991957], [6.27411, 6.842833, 7.0], [-1.2e-05, -0.00022, 8.387748], [4.181834, 6.441055, 9.997587], [12.16335, 5.404054, 13.388725], [11.465613, 7.415155, 14.776726], [10.071365, 5.805111, 16.383285], [8.67751, 4.193346, 13.391267], [7.978774, 6.208193, 14.776664], [6.584836, 4.598561, 16.38389], [1.704287, 1.781262, 13.389403], [10.767772, 3.792529, 14.776674], [9.372509, 2.182368, 16.383332], [5.192148, 2.989074, 13.400284], [4.492727, 5.000792, 14.776783], [3.098667, 3.390185, 16.383743], [7.977961, 0.569446, 13.392341], [7.282083, 2.58541, 14.777405], [5.887608, 0.974343, 16.383966], [9.370094, 7.818644, 13.39251], [3.795521, 1.376956, 14.777228], [7.281397, 8.220607, 16.384627], [5.889009, 6.610889, 13.388073], [0.310174, 0.169794, 14.776121], [13.556952, 7.012917, 16.384042]]}}, "notes_on_the_results": {"warnings": ["One barrier is too near zero for this method to settle the type of alignment."]}, "run_times": ["r²SCAN+rVV10 relaxation of a free sheet in VASP, on 9×9 k-points (3 atoms): 1,118 s on 16 vCPUs (AMD EPYC).", "r²SCAN and HSE06 bands of a free sheet in VASP, on 12×12 k-points (3 atoms): 145 s on 16 vCPUs (Intel Xeon).", "r²SCAN bands of a free sheet with spin–orbit coupling in VASP, on 24×24 k-points (3 atoms): 318 s on 16 vCPUs (Intel Xeon).", "r²SCAN+rVV10 search for the stack's spacing in VASP, on 3×3 k-points (42 atoms): 1,299 s on 16 vCPUs (AMD EPYC).", "r²SCAN+rVV10 relaxation of the stack in VASP, on 3×3 k-points (42 atoms): 1,361 s on 16 vCPUs (AMD EPYC).", "r²SCAN+rVV10 energy and dipole of the stack in VASP, on 3×3 k-points (42 atoms): 880 s on 16 vCPUs (AMD EPYC).", "r²SCAN+rVV10 energy and dipole of the stack's lower sheet in VASP, on 3×3 k-points (21 atoms): 903 s on 16 vCPUs (AMD EPYC).", "r²SCAN+rVV10 energy and dipole of the stack's upper sheet in VASP, on 3×3 k-points (21 atoms): 577 s on 16 vCPUs (Intel Xeon)."]}